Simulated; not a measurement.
{"formula": "Ce8CN3Cl4", "space_group": "R-3m", "property": "orbital make-up of the electronic states", "method": {"name": "r²SCAN, with Löwdin's projections of the states", "program": "our DFT code", "known_error": "In our tests on 61 crystals, our DFT code and VASP agreed within 0.05 eV on a centre and 1 point on a share nine times in ten, but another choice of orbitals often changes a share by 10 to 60% of itself, and typically moves a centre by 0.1 eV, or by 0.3 for an early metal's d and 0.7 for a metal's p."}, "notes": ["Our DFT code projects the states on free atoms' orbitals, made orthogonal by Löwdin's method, and our own script averages over energy, so counts and shares are approximate.", "A shell's centre is the mean energy of the middle 80% of its filled states, over all its element's atoms, and its marks are the means around their 10% and 90% points. Its count includes its share of the bonds, so a formally empty shell has one too.", "What a shell has below the lowest energy that is counted, as in the 2s bands of N, O and F, is left out, so its count can be short.", "Energies are from the Fermi level, and states are counted down to −12 eV. A shell may have gaps between its marks, so its centre is a mean and needn't be a level. Weight in a distant band can pull a mark far out, and the centre too.", "Densities of states are of both spins, and are converged to about 5%, except beside narrow peaks and in dips. Those at the Fermi level are averaged over about 0.1 eV, so beside a steep edge they take in its tail.", "The rest of the states lies in shells that aren't named, such as most elements' outer s, or in no orbital, as between the atoms. Most metals' empty p shells aren't projected on, so their neighbours' counts and shares take in part of that weight.", "The d shell of Ce is wide enough to take in part of the neighbours' states, so its weight in the filled states and at the Fermi level can be too high.", "These states are calculated without spin–orbit coupling, which would split Ce 4f.", "The remaining notes are on the crystal's structure and ground state.", "r²SCAN leaves the 4f electron of trivalent Ce at the Fermi level, which can make an insulator a metal. A partly filled 4f shell has several states in r²SCAN, and a calculation can end in one that is up to 0.1 eV per atom above the lowest.", "r²SCAN can give a metal moments that are too large, or that the real one lacks, and can choose the wrong order."], "caution": "The crystal's structure or ground state is in some doubt; see the notes after the results.", "structure": {"cell": {"a": 7.362, "c": 21.379}, "sites": [["Ce", "6c", 0, 0, 0.2707], ["Ce", "18h", 0.1647, 0.8353, 0.6027], ["C", "3a", 0, 0, 0], ["N", "9e", 0.5, 0, 0], ["Cl", "3b", 0, 0, 0.5], ["Cl", "9d", 0.5, 0, 0.5]], "relaxed_in": "r²SCAN", "starting_structure": "a calculated one from the Alexandria database"}, "values": {"filled_shells": {"Ce 5d": {"electrons_per_atom": 1.9, "centre_eV": -2.58, "lower_mark_eV": -6.9, "upper_mark_eV": -0.5}, "Ce 4f": {"electrons_per_atom": 1.2, "centre_eV": -0.53, "lower_mark_eV": -2.5, "upper_mark_eV": -0.2}, "C 2p": {"electrons_per_atom": 3.0, "centre_eV": -2.19, "lower_mark_eV": -2.6, "upper_mark_eV": -2.0}, "N 2p": {"electrons_per_atom": 3.8, "centre_eV": -3.56, "lower_mark_eV": -4.0, "upper_mark_eV": -3.1}, "Cl 3p": {"electrons_per_atom": 5.3, "centre_eV": -6.81, "lower_mark_eV": -7.4, "upper_mark_eV": -6.0}}, "states_at_the_fermi_level_per_eV_per_atom": 0.72, "mean_states_per_eV_per_atom_in_ranges_from_the_fermi_level": {"−1.5 to 0 eV": 0.62, "−0.3 to 0 eV": 0.77, "0 to 0.3 eV": 0.89, "0 to 1.5 eV": 3.13}, "shares_at_the_fermi_level_percent": {"Ce 4f": 62, "Ce 5d": 34, "C 2p": 1, "Cl 3p": 1, "N 2p": 1, "the rest": 2}, "states_at_the_fermi_level_per_eV_per_atom_of_its_element": {"Ce 5d": 0.48, "Ce 4f": 0.89, "C 2p": 0.095, "N 2p": 0.029, "Cl 3p": 0.023}}, "ground_state": {"method": "r²SCAN", "program": "our DFT code", "energy_above_hull_meV_per_atom": 0, "magnetic_order": "antiferromagnetic", "kind_of_order_is_decided_in_this_method": false}, "notes_on_the_results": {"notes": ["Within 1.5 eV of the Fermi level the density of states, per eV and atom and averaged over about 0.1 eV, is highest (6.09) at the upper end of that range. Within 1.5 eV of the Fermi level it is lowest (0.11) at the lower end of that range.", "The remaining notes are on the crystal's structure and ground state.", "The magnetic order is undecided, since the lowest states are too close to rank with confidence.", "In its magnetic order, a distortion shifts atoms by up to 0.02 Å, which is averaged out in the structure that is given."]}, "run_times": {"this_property": ["Our DFT code, r²SCAN single point with density of states, with its SCF unconverged, 2 runs (16 atoms, 11×11×11 k-mesh for the density of states, spin-polarised): 19 min (6×6×6 k-mesh) and 62 min (9×9×9 k-mesh) on 16 vCPUs (Intel Xeon).", "Our DFT code, r²SCAN single point with density of states (16 atoms, 6×6×6 k-mesh, 11×11×11 k-mesh for the density of states, spin-polarised): 20 min on 32 vCPUs (AMD EPYC).", "Our DFT code, r²SCAN single point with density of states (16 atoms, 9×9×9 k-mesh, 11×11×11 k-mesh for the density of states, spin-polarised): 70 min on 16 vCPUs (Intel Xeon).", "Our DFT code, r²SCAN single point with density of states, out of memory (16 atoms, 9×9×9 k-mesh, 11×11×11 k-mesh for the density of states, spin-polarised): 6 s on 32 vCPUs (AMD EPYC).", "Together these used 51 vCPU-hours."]}}